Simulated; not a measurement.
{"formula": "C18H16", "space_group": "C2/c", "property": "spin–orbit splittings at the band edges", "method": {"name": "r²SCAN with spin–orbit coupling", "program": "dft", "known_error": "In our tests on 11 semiconductors with no atom heavier than tellurium, r²SCAN's split-off energies were typically 5% under the measured ones (in Carrier and Wei, arXiv:cond-mat/0403409), while its gaps are usually too narrow, and its spin splittings have had only one test against measurement (Sakano et al., arXiv:1205.3005)."}, "notes": ["The bands, and so the gap, were made self-consistent with spin–orbit coupling, with no atom moved.", "The crystal has an inversion, which with time reversal keeps every level twofold, so no band's spins are split.", "Coordinates of k are in the reciprocal axes of the conventional cell.", "The remaining notes are on the crystal's structure and ground state.", "In a crystal of molecules, the gap in r²SCAN+rVV10 was typically 35 to 45% narrower than by G₀W₀ in our tests."], "structure": {"cell": {"a": 13.423, "b": 5.242, "c": 16.443, "beta": 93.89}, "sites": [["C", "8f", 0.0719, 0.13, 0.1586], ["C", "8f", 0.11, 0.0386, 0.6033], ["C", "8f", 0.1277, 0.3245, 0.9077], ["C", "8f", 0.1292, 0.4595, 0.4713], ["C", "8f", 0.1311, 0.3241, 0.1941], ["C", "8f", 0.2093, 0.0137, 0.583], ["C", "8f", 0.2304, 0.348, 0.1756], ["C", "8f", 0.2313, 0.3206, 0.8792], ["C", "8f", 0.2336, 0.3462, 0.4749], ["H", "8f", -0.0052, 0.1102, 0.1739], ["H", "8f", 0.0623, 0.1861, 0.5766], ["H", "8f", 0.0726, 0.3151, 0.4547], ["H", "8f", 0.0719, 0.3585, 0.8571], ["H", "8f", 0.1003, 0.4571, 0.2363], ["H", "8f", 0.1093, 0.1405, 0.9343], ["H", "8f", 0.1122, 0.4668, 0.031], ["H", "8f", 0.2233, 0.0021, 0.7965]], "relaxed_in": "r²SCAN+rVV10", "starting_structure": "a measured one from the Crystallography Open Database"}, "values": {"r²SCAN_gap_without_the_coupling_eV": 2.35, "r²SCAN_gap_with_the_coupling_eV": 2.35, "valence_top_at": "zone-boundary point k = (0.5, 0.5, 0)", "conduction_bottom_at": "zone-boundary point k = (1, 0, 0)", "valence_spin_splitting_meV": 0, "valence_spin_splitting_coefficient_α_eV_Å": 0, "conduction_spin_splitting_meV": 0, "conduction_spin_splitting_coefficient_α_eV_Å": 0}, "ground_state": {"method": "r²SCAN+rVV10", "program": "dft", "energy_above_hull_meV_per_atom": 133, "magnetic_order": "none"}, "notes_on_the_results": {"notes": ["Without the coupling, neither edge is a threefold level that lies clear of the other bands, so no split-off energy is given.", "The remaining notes are on the crystal's structure and ground state.", "Its volume ends 7% smaller than in the measured structure from which it began. The calculation leaves out thermal and zero-point expansion."]}, "run_times": {"this_property": ["r²SCAN single point, 2 runs (68 atoms): 6 s (24 k-points) and 14 s (80 k-points) on 16 vCPUs (Intel Xeon).", "r²SCAN single point with band energies, 2 runs (68 atoms, 24 k-points): 10 s (bands at 21 k-points) and 18 s (bands at 35 k-points) on 16 vCPUs (Intel Xeon).", "r²SCAN+SOC single point with band energies (68 atoms, 24 k-points, with a search for the band edges over many further k-points): 29 s on 16 vCPUs (Intel Xeon).", "Together these used 21 vCPU-minutes."]}}